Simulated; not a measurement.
{"series": "insertion in a surface bond, as the reaction changes (crystal: Si; face: (110); cover of the other sites: Cl; at a surface Si atom)", "what_changes": "the reaction", "about": "These values are gathered from the members' own records, and the series may have further members that aren't given here. A pair of members is compared in the methods that have both. The methods disagree on it if two put it in opposite orders, each by more than any stated margin, and it's otherwise too close to tell if one is within that margin. Signs are counted likewise. A percentage is null where the mean size is within the margin. Agreement between methods doesn't show that they're right.", "quantities": [{"quantity": "the barrier from the lowest earlier minimum on the surface to the saddle, in eV", "methods_and_checks": [{"for": ["GeCl₂(g) + Cl* → GeCl₃*", "SiCl₂(g) + Cl* → SiCl₃*", "SiH₂(g) + Cl* → SiH₂Cl*"], "about": "Plane-wave PAW DFT on slabs in the DFT code, with no zero-point terms. A learned potential proposed the structures, r²SCAN+rVV10 converged them, and any other method is a single point on those. This sort of step hasn't been checked against measurements. Where 17 of our saddles' energies from the gas were set against experiments, mostly for small molecules on silicon and metals, r²SCAN+rVV10 was off by 0.38 eV on average (70% of their mean size), and too low in 16. On the same structures the error was 0.30 eV (55%) in rev-vdW-DF2, 0.28 eV (51%) in RPBE. RPBE has no dispersion term, so can put a state that dispersion binds, as it does a large adsorbed molecule, far too high. The methods' agreement is therefore also counted without it. A value “on a cluster” is a hybrid's on the slab, corrected to the named method on a cluster that is cut from it, and so isn't independent of that hybrid's."}, {"for": ["GeH₂(g) + Cl* → GeH₂Cl*"], "about": "Plane-wave PAW DFT on slabs in the DFT code, with no zero-point terms. A learned potential proposed the structures, r²SCAN+rVV10 converged them, and any other method is a single point on those. This sort of step hasn't been checked against measurements. Where 17 of our saddles' energies from the gas were set against experiments, mostly for small molecules on silicon and metals, r²SCAN+rVV10 was off by 0.38 eV on average (70% of their mean size), and too low in 16. On the same structures the error was 0.30 eV (55%) in rev-vdW-DF2, 0.28 eV (51%) in RPBE. RPBE has no dispersion term, so can put a state that dispersion binds, as it does a large adsorbed molecule, far too high. The methods' agreement is therefore also counted without it."}], "members": [{"member": "GeCl₂(g) + Cl* → GeCl₃*", "r²SCAN+rVV10": 1.92, "CCSD(T) on a cluster": 2.22, "HSE06-D3(BJ)": 2.06, "rev-vdW-DF2": 1.9, "RPBE": 2.33, "ωB97M-V on a cluster": 2.27}, {"member": "GeH₂(g) + Cl* → GeH₂Cl*", "r²SCAN+rVV10": 0.51, "HSE06-D3(BJ)": 0.51, "rev-vdW-DF2": 0.48, "RPBE": 0.9, "ωB97M-V": 0.72}, {"member": "SiCl₂(g) + Cl* → SiCl₃*", "r²SCAN+rVV10": 1.17, "CCSD(T) on a cluster": 1.41, "HSE06-D3(BJ)": 1.25, "rev-vdW-DF2": 1.19, "RPBE": 1.74, "ωB97M-V": 1.47}, {"member": "SiH₂(g) + Cl* → SiH₂Cl*", "note": "Its own record lists a doubt.", "r²SCAN+rVV10": 0.42, "CCSD(T) on a cluster": 0.47, "HSE06-D3(BJ)": 0.38, "rev-vdW-DF2": 0.39, "RPBE": 0.65, "ωB97M-V on a cluster": 0.47}], "agreement": {"margin": 0.03, "all methods but CCSD(T) on a cluster and RPBE and ωB97M-V on a cluster": {"on_each_member's_sign": {"agree": 4, "disagree": 0}, "on_each_pair's_order": {"agree": 6, "disagree": 0}}, "all methods": {"on_each_member's_sign": {"agree": 4, "disagree": 0}, "on_each_pair's_order": {"agree": 6, "disagree": 0}}, "HSE06-D3(BJ) against r²SCAN+rVV10": {"on_each_member's_sign": {"agree": 4, "disagree": 0}, "on_each_pair's_order": {"agree": 6, "disagree": 0}, "mean_difference": 0.045, "mean_absolute_difference_as_percent_of_the_mean_size": 6.5, "mean_absolute_difference_in_changes_between_members_as_percent_of_their_mean_size": 12.0}, "rev-vdW-DF2 against r²SCAN+rVV10": {"on_each_member's_sign": {"agree": 4, "disagree": 0}, "on_each_pair's_order": {"agree": 6, "disagree": 0}, "mean_difference": -0.015, "mean_absolute_difference_as_percent_of_the_mean_size": 2.5, "mean_absolute_difference_in_changes_between_members_as_percent_of_their_mean_size": 3.1}, "ωB97M-V against r²SCAN+rVV10": {"on_each_member's_sign": {"agree": 2, "disagree": 0}, "on_each_pair's_order": {"agree": 1, "disagree": 0}, "mean_difference": 0.255, "mean_absolute_difference_as_percent_of_the_mean_size": 30.4, "mean_absolute_difference_in_changes_between_members_as_percent_of_their_mean_size": 13.6}, "RPBE against r²SCAN+rVV10": {"on_each_member's_sign": {"agree": 4, "disagree": 0}, "on_each_pair's_order": {"agree": 6, "disagree": 0}, "mean_difference": 0.4, "mean_absolute_difference_as_percent_of_the_mean_size": 39.8, "mean_absolute_difference_in_changes_between_members_as_percent_of_their_mean_size": 20.2}, "CCSD(T) on a cluster against r²SCAN+rVV10": {"on_each_member's_sign": {"agree": 3, "disagree": 0}, "on_each_pair's_order": {"agree": 3, "disagree": 0}, "mean_difference": 0.197, "mean_absolute_difference_as_percent_of_the_mean_size": 16.8, "mean_absolute_difference_in_changes_between_members_as_percent_of_their_mean_size": 16.7}, "ωB97M-V on a cluster against r²SCAN+rVV10": {"on_each_member's_sign": {"agree": 2, "disagree": 0}, "on_each_pair's_order": {"agree": 1, "disagree": 0}, "mean_difference": 0.2, "mean_absolute_difference_as_percent_of_the_mean_size": 17.1, "mean_absolute_difference_in_changes_between_members_as_percent_of_their_mean_size": 20.0}}}, {"quantity": "the largest rise on the whole way from the reactants to the products, any desorption included, in eV", "methods_and_checks": [{"for": ["GeCl₂(g) + Cl* → GeCl₃*", "SiCl₂(g) + Cl* → SiCl₃*", "SiH₂(g) + Cl* → SiH₂Cl*"], "about": "Plane-wave PAW DFT on slabs in the DFT code, with no zero-point terms. A learned potential proposed the structures, r²SCAN+rVV10 converged them, and any other method is a single point on those. This sort of step hasn't been checked against measurements. Where 17 of our saddles' energies from the gas were set against experiments, mostly for small molecules on silicon and metals, r²SCAN+rVV10 was off by 0.38 eV on average (70% of their mean size), and too low in 16. On the same structures the error was 0.30 eV (55%) in rev-vdW-DF2, 0.28 eV (51%) in RPBE. RPBE has no dispersion term, so can put a state that dispersion binds, as it does a large adsorbed molecule, far too high. The methods' agreement is therefore also counted without it. A value “on a cluster” is a hybrid's on the slab, corrected to the named method on a cluster that is cut from it, and so isn't independent of that hybrid's."}, {"for": ["GeH₂(g) + Cl* → GeH₂Cl*"], "about": "Plane-wave PAW DFT on slabs in the DFT code, with no zero-point terms. A learned potential proposed the structures, r²SCAN+rVV10 converged them, and any other method is a single point on those. This sort of step hasn't been checked against measurements. Where 17 of our saddles' energies from the gas were set against experiments, mostly for small molecules on silicon and metals, r²SCAN+rVV10 was off by 0.38 eV on average (70% of their mean size), and too low in 16. On the same structures the error was 0.30 eV (55%) in rev-vdW-DF2, 0.28 eV (51%) in RPBE. RPBE has no dispersion term, so can put a state that dispersion binds, as it does a large adsorbed molecule, far too high. The methods' agreement is therefore also counted without it."}], "members": [{"member": "GeCl₂(g) + Cl* → GeCl₃*", "r²SCAN+rVV10": 1.92, "CCSD(T) on a cluster": 2.22, "HSE06-D3(BJ)": 2.06, "rev-vdW-DF2": 1.9, "RPBE": 2.52, "ωB97M-V on a cluster": 2.27}, {"member": "GeH₂(g) + Cl* → GeH₂Cl*", "r²SCAN+rVV10": 0.51, "HSE06-D3(BJ)": 0.51, "rev-vdW-DF2": 0.48, "RPBE": 0.96, "ωB97M-V": 0.72}, {"member": "SiCl₂(g) + Cl* → SiCl₃*", "r²SCAN+rVV10": 1.17, "CCSD(T) on a cluster": 1.41, "HSE06-D3(BJ)": 1.25, "rev-vdW-DF2": 1.19, "RPBE": 1.91, "ωB97M-V": 1.47}, {"member": "SiH₂(g) + Cl* → SiH₂Cl*", "note": "Its own record lists a doubt.", "r²SCAN+rVV10": 0.42, "CCSD(T) on a cluster": 0.47, "HSE06-D3(BJ)": 0.38, "rev-vdW-DF2": 0.39, "RPBE": 0.65, "ωB97M-V on a cluster": 0.47}], "agreement": {"margin": 0.03, "all methods but CCSD(T) on a cluster and RPBE and ωB97M-V on a cluster": {"on_each_member's_sign": {"agree": 4, "disagree": 0}, "on_each_pair's_order": {"agree": 6, "disagree": 0}}, "all methods": {"on_each_member's_sign": {"agree": 4, "disagree": 0}, "on_each_pair's_order": {"agree": 6, "disagree": 0}}, "HSE06-D3(BJ) against r²SCAN+rVV10": {"on_each_member's_sign": {"agree": 4, "disagree": 0}, "on_each_pair's_order": {"agree": 6, "disagree": 0}, "mean_difference": 0.045, "mean_absolute_difference_as_percent_of_the_mean_size": 6.5, "mean_absolute_difference_in_changes_between_members_as_percent_of_their_mean_size": 12.0}, "rev-vdW-DF2 against r²SCAN+rVV10": {"on_each_member's_sign": {"agree": 4, "disagree": 0}, "on_each_pair's_order": {"agree": 6, "disagree": 0}, "mean_difference": -0.015, "mean_absolute_difference_as_percent_of_the_mean_size": 2.5, "mean_absolute_difference_in_changes_between_members_as_percent_of_their_mean_size": 3.1}, "ωB97M-V against r²SCAN+rVV10": {"on_each_member's_sign": {"agree": 2, "disagree": 0}, "on_each_pair's_order": {"agree": 1, "disagree": 0}, "mean_difference": 0.255, "mean_absolute_difference_as_percent_of_the_mean_size": 30.4, "mean_absolute_difference_in_changes_between_members_as_percent_of_their_mean_size": 13.6}, "RPBE against r²SCAN+rVV10": {"on_each_member's_sign": {"agree": 4, "disagree": 0}, "on_each_pair's_order": {"agree": 6, "disagree": 0}, "mean_difference": 0.505, "mean_absolute_difference_as_percent_of_the_mean_size": 50.2, "mean_absolute_difference_in_changes_between_members_as_percent_of_their_mean_size": 32.6}, "CCSD(T) on a cluster against r²SCAN+rVV10": {"on_each_member's_sign": {"agree": 3, "disagree": 0}, "on_each_pair's_order": {"agree": 3, "disagree": 0}, "mean_difference": 0.197, "mean_absolute_difference_as_percent_of_the_mean_size": 16.8, "mean_absolute_difference_in_changes_between_members_as_percent_of_their_mean_size": 16.7}, "ωB97M-V on a cluster against r²SCAN+rVV10": {"on_each_member's_sign": {"agree": 2, "disagree": 0}, "on_each_pair's_order": {"agree": 1, "disagree": 0}, "mean_difference": 0.2, "mean_absolute_difference_as_percent_of_the_mean_size": 17.1, "mean_absolute_difference_in_changes_between_members_as_percent_of_their_mean_size": 20.0}}}, {"quantity": "the saddle's energy from the gas, in eV", "methods_and_checks": [{"for": ["GeCl₂(g) + Cl* → GeCl₃*", "SiCl₂(g) + Cl* → SiCl₃*", "SiH₂(g) + Cl* → SiH₂Cl*"], "about": "Plane-wave PAW DFT on slabs in the DFT code, with no zero-point terms. A learned potential proposed the structures, r²SCAN+rVV10 converged them, and any other method is a single point on those. This sort of step hasn't been checked against measurements. Where 17 of our saddles' energies from the gas were set against experiments, mostly for small molecules on silicon and metals, r²SCAN+rVV10 was off by 0.38 eV on average (70% of their mean size), and too low in 16. On the same structures the error was 0.30 eV (55%) in rev-vdW-DF2, 0.28 eV (51%) in RPBE. RPBE has no dispersion term, so can put a state that dispersion binds, as it does a large adsorbed molecule, far too high. The methods' agreement is therefore also counted without it. A value “on a cluster” is a hybrid's on the slab, corrected to the named method on a cluster that is cut from it, and so isn't independent of that hybrid's."}, {"for": ["GeH₂(g) + Cl* → GeH₂Cl*"], "about": "Plane-wave PAW DFT on slabs in the DFT code, with no zero-point terms. A learned potential proposed the structures, r²SCAN+rVV10 converged them, and any other method is a single point on those. This sort of step hasn't been checked against measurements. Where 17 of our saddles' energies from the gas were set against experiments, mostly for small molecules on silicon and metals, r²SCAN+rVV10 was off by 0.38 eV on average (70% of their mean size), and too low in 16. On the same structures the error was 0.30 eV (55%) in rev-vdW-DF2, 0.28 eV (51%) in RPBE. RPBE has no dispersion term, so can put a state that dispersion binds, as it does a large adsorbed molecule, far too high. The methods' agreement is therefore also counted without it."}], "members": [{"member": "GeCl₂(g) + Cl* → GeCl₃*", "r²SCAN+rVV10": 1.51, "CCSD(T) on a cluster": 1.79, "HSE06-D3(BJ)": 1.56, "rev-vdW-DF2": 1.5, "RPBE": 2.52, "ωB97M-V on a cluster": 1.81}, {"member": "GeH₂(g) + Cl* → GeH₂Cl*", "r²SCAN+rVV10": 0.05, "HSE06-D3(BJ)": 0.05, "rev-vdW-DF2": 0.04, "RPBE": 0.96, "ωB97M-V": 0.31}, {"member": "SiCl₂(g) + Cl* → SiCl₃*", "r²SCAN+rVV10": 0.83, "CCSD(T) on a cluster": 1.05, "HSE06-D3(BJ)": 0.81, "rev-vdW-DF2": 0.86, "RPBE": 1.91, "ωB97M-V": 1.09}, {"member": "SiH₂(g) + Cl* → SiH₂Cl*", "note": "Its own record lists a doubt.", "r²SCAN+rVV10": -0.05, "CCSD(T) on a cluster": 0.11, "HSE06-D3(BJ)": -0.14, "rev-vdW-DF2": -0.09, "RPBE": 0.64, "ωB97M-V on a cluster": 0.06}], "agreement": {"margin": 0.03, "all methods but CCSD(T) on a cluster and RPBE and ωB97M-V on a cluster": {"on_each_member's_sign": {"agree": 4, "disagree": 0}, "on_each_pair's_order": {"agree": 6, "disagree": 0}}, "all methods": {"on_each_member's_sign": {"agree": 3, "disagree": 1}, "on_each_pair's_order": {"agree": 6, "disagree": 0}}, "HSE06-D3(BJ) against r²SCAN+rVV10": {"on_each_member's_sign": {"agree": 4, "disagree": 0}, "on_each_pair's_order": {"agree": 6, "disagree": 0}, "mean_difference": -0.015, "mean_absolute_difference_as_percent_of_the_mean_size": 6.6, "mean_absolute_difference_in_changes_between_members_as_percent_of_their_mean_size": 8.1}, "rev-vdW-DF2 against r²SCAN+rVV10": {"on_each_member's_sign": {"agree": 4, "disagree": 0}, "on_each_pair's_order": {"agree": 6, "disagree": 0}, "mean_difference": -0.0075, "mean_absolute_difference_as_percent_of_the_mean_size": 3.7, "mean_absolute_difference_in_changes_between_members_as_percent_of_their_mean_size": 3.8}, "ωB97M-V against r²SCAN+rVV10": {"on_each_member's_sign": {"agree": 2, "disagree": 0}, "on_each_pair's_order": {"agree": 1, "disagree": 0}, "mean_difference": 0.26, "mean_absolute_difference_as_percent_of_the_mean_size": 59.1, "mean_absolute_difference_in_changes_between_members_as_percent_of_their_mean_size": 0.0}, "RPBE against r²SCAN+rVV10": {"on_each_member's_sign": {"agree": 3, "disagree": 1}, "on_each_pair's_order": {"agree": 6, "disagree": 0}, "mean_difference": 0.922, "mean_absolute_difference_as_percent_of_the_mean_size": 151.2, "mean_absolute_difference_in_changes_between_members_as_percent_of_their_mean_size": 23.3}, "CCSD(T) on a cluster against r²SCAN+rVV10": {"on_each_member's_sign": {"agree": 2, "disagree": 1}, "on_each_pair's_order": {"agree": 3, "disagree": 0}, "mean_difference": 0.22, "mean_absolute_difference_as_percent_of_the_mean_size": 27.6, "mean_absolute_difference_in_changes_between_members_as_percent_of_their_mean_size": 7.7}, "ωB97M-V on a cluster against r²SCAN+rVV10": {"on_each_member's_sign": {"agree": 1, "disagree": 1}, "on_each_pair's_order": {"agree": 1, "disagree": 0}, "mean_difference": 0.205, "mean_absolute_difference_as_percent_of_the_mean_size": 26.3, "mean_absolute_difference_in_changes_between_members_as_percent_of_their_mean_size": 12.2}}}, {"quantity": "the adsorption energy, in eV", "methods_and_checks": [{"for": ["GeCl₂(g) + Cl* → GeCl₃*", "SiCl₂(g) + Cl* → SiCl₃*", "SiH₂(g) + Cl* → SiH₂Cl*"], "about": "Plane-wave PAW DFT on slabs in the DFT code, with no zero-point terms. A learned potential proposed the structures, r²SCAN+rVV10 converged them, and any other method is a single point on those. This sort of step hasn't been checked against measurements. Where 17 of our saddles' energies from the gas were set against experiments, mostly for small molecules on silicon and metals, r²SCAN+rVV10 was off by 0.38 eV on average (70% of their mean size), and too low in 16. On the same structures the error was 0.30 eV (55%) in rev-vdW-DF2, 0.28 eV (51%) in RPBE. RPBE has no dispersion term, so can put a state that dispersion binds, as it does a large adsorbed molecule, far too high. The methods' agreement is therefore also counted without it. A value “on a cluster” is a hybrid's on the slab, corrected to the named method on a cluster that is cut from it, and so isn't independent of that hybrid's."}, {"for": ["GeH₂(g) + Cl* → GeH₂Cl*"], "about": "Plane-wave PAW DFT on slabs in the DFT code, with no zero-point terms. A learned potential proposed the structures, r²SCAN+rVV10 converged them, and any other method is a single point on those. This sort of step hasn't been checked against measurements. Where 17 of our saddles' energies from the gas were set against experiments, mostly for small molecules on silicon and metals, r²SCAN+rVV10 was off by 0.38 eV on average (70% of their mean size), and too low in 16. On the same structures the error was 0.30 eV (55%) in rev-vdW-DF2, 0.28 eV (51%) in RPBE. RPBE has no dispersion term, so can put a state that dispersion binds, as it does a large adsorbed molecule, far too high. The methods' agreement is therefore also counted without it."}], "members": [{"member": "GeCl₂(g) + Cl* → GeCl₃*", "r²SCAN+rVV10": -0.42, "CCSD(T) on a cluster": -0.43, "HSE06-D3(BJ)": -0.5, "rev-vdW-DF2": -0.4, "RPBE": 0.19, "ωB97M-V on a cluster": -0.46}, {"member": "GeH₂(g) + Cl* → GeH₂Cl*", "r²SCAN+rVV10": -0.46, "HSE06-D3(BJ)": -0.46, "rev-vdW-DF2": -0.44, "RPBE": 0.05, "ωB97M-V": -0.41}, {"member": "SiCl₂(g) + Cl* → SiCl₃*", "r²SCAN+rVV10": -0.34, "CCSD(T) on a cluster": -0.36, "HSE06-D3(BJ)": -0.43, "rev-vdW-DF2": -0.33, "RPBE": 0.16, "ωB97M-V": -0.38}, {"member": "SiH₂(g) + Cl* → SiH₂Cl*", "note": "Its own record lists a doubt.", "r²SCAN+rVV10": -0.47, "CCSD(T) on a cluster": -0.35, "HSE06-D3(BJ)": -0.52, "rev-vdW-DF2": -0.49, "RPBE": -0.01, "ωB97M-V on a cluster": -0.41}], "agreement": {"margin": 0.03, "all methods but CCSD(T) on a cluster and RPBE and ωB97M-V on a cluster": {"on_each_member's_sign": {"agree": 4, "disagree": 0}, "on_each_pair's_order": {"agree": 2, "disagree": 1, "too_close_to_tell": 3}}, "all methods": {"on_each_member's_sign": {"agree": 0, "disagree": 3, "too_close_to_tell": 1}, "on_each_pair's_order": {"agree": 0, "disagree": 2, "too_close_to_tell": 4}}, "HSE06-D3(BJ) against r²SCAN+rVV10": {"on_each_member's_sign": {"agree": 4, "disagree": 0}, "on_each_pair's_order": {"agree": 2, "disagree": 1, "too_close_to_tell": 3}, "mean_difference": -0.055, "mean_absolute_difference_as_percent_of_the_mean_size": 13.0, "mean_absolute_difference_in_changes_between_members_as_percent_of_their_mean_size": 69.8}, "rev-vdW-DF2 against r²SCAN+rVV10": {"on_each_member's_sign": {"agree": 4, "disagree": 0}, "on_each_pair's_order": {"agree": 5, "disagree": 0, "too_close_to_tell": 1}, "mean_difference": 0.0075, "mean_absolute_difference_as_percent_of_the_mean_size": 4.1, "mean_absolute_difference_in_changes_between_members_as_percent_of_their_mean_size": 30.2}, "ωB97M-V against r²SCAN+rVV10": {"on_each_member's_sign": {"agree": 2, "disagree": 0}, "on_each_pair's_order": {"agree": 0, "disagree": 0, "too_close_to_tell": 1}, "mean_difference": 0.005, "mean_absolute_difference_as_percent_of_the_mean_size": 11.3, "mean_absolute_difference_in_changes_between_members_as_percent_of_their_mean_size": 75.0}, "RPBE against r²SCAN+rVV10": {"on_each_member's_sign": {"agree": 0, "disagree": 3, "too_close_to_tell": 1}, "on_each_pair's_order": {"agree": 4, "disagree": 0, "too_close_to_tell": 2}, "mean_difference": 0.52, "mean_absolute_difference_as_percent_of_the_mean_size": 123.1, "mean_absolute_difference_in_changes_between_members_as_percent_of_their_mean_size": 107.0}, "CCSD(T) on a cluster against r²SCAN+rVV10": {"on_each_member's_sign": {"agree": 3, "disagree": 0}, "on_each_pair's_order": {"agree": 1, "disagree": 1, "too_close_to_tell": 1}, "mean_difference": 0.03, "mean_absolute_difference_as_percent_of_the_mean_size": 12.2, "mean_absolute_difference_in_changes_between_members_as_percent_of_their_mean_size": 107.7}, "ωB97M-V on a cluster against r²SCAN+rVV10": {"on_each_member's_sign": {"agree": 2, "disagree": 0}, "on_each_pair's_order": {"agree": 0, "disagree": 1}, "mean_difference": 0.01, "mean_absolute_difference_as_percent_of_the_mean_size": 11.2, "mean_absolute_difference_in_changes_between_members_as_percent_of_their_mean_size": 200.0}}}, {"quantity": "the reaction energy, in eV", "methods_and_checks": [{"for": ["GeCl₂(g) + Cl* → GeCl₃*", "SiCl₂(g) + Cl* → SiCl₃*", "SiH₂(g) + Cl* → SiH₂Cl*"], "about": "Plane-wave PAW DFT on slabs in the DFT code, with no zero-point terms. A learned potential proposed the structures, r²SCAN+rVV10 converged them, and any other method is a single point on those. This sort of step hasn't been checked against measurements. Where 17 of our saddles' energies from the gas were set against experiments, mostly for small molecules on silicon and metals, r²SCAN+rVV10 was off by 0.38 eV on average (70% of their mean size), and too low in 16. On the same structures the error was 0.30 eV (55%) in rev-vdW-DF2, 0.28 eV (51%) in RPBE. RPBE has no dispersion term, so can put a state that dispersion binds, as it does a large adsorbed molecule, far too high. The methods' agreement is therefore also counted without it. A value “on a cluster” is a hybrid's on the slab, corrected to the named method on a cluster that is cut from it, and so isn't independent of that hybrid's."}, {"for": ["GeH₂(g) + Cl* → GeH₂Cl*"], "about": "Plane-wave PAW DFT on slabs in the DFT code, with no zero-point terms. A learned potential proposed the structures, r²SCAN+rVV10 converged them, and any other method is a single point on those. This sort of step hasn't been checked against measurements. Where 17 of our saddles' energies from the gas were set against experiments, mostly for small molecules on silicon and metals, r²SCAN+rVV10 was off by 0.38 eV on average (70% of their mean size), and too low in 16. On the same structures the error was 0.30 eV (55%) in rev-vdW-DF2, 0.28 eV (51%) in RPBE. RPBE has no dispersion term, so can put a state that dispersion binds, as it does a large adsorbed molecule, far too high. The methods' agreement is therefore also counted without it."}], "members": [{"member": "GeCl₂(g) + Cl* → GeCl₃*", "r²SCAN+rVV10": 0.19, "CCSD(T) on a cluster": 0.39, "HSE06-D3(BJ)": 0.21, "rev-vdW-DF2": 0.39, "RPBE": 1.25, "ωB97M-V on a cluster": 0.5}, {"member": "GeH₂(g) + Cl* → GeH₂Cl*", "r²SCAN+rVV10": -0.28, "HSE06-D3(BJ)": -0.37, "rev-vdW-DF2": -0.13, "RPBE": 0.87, "ωB97M-V": -0.19}, {"member": "SiCl₂(g) + Cl* → SiCl₃*", "r²SCAN+rVV10": -0.96, "CCSD(T) on a cluster": -0.92, "HSE06-D3(BJ)": -0.93, "rev-vdW-DF2": -0.77, "RPBE": 0.19, "ωB97M-V": -0.77}, {"member": "SiH₂(g) + Cl* → SiH₂Cl*", "note": "Its own record lists a doubt.", "r²SCAN+rVV10": -2.75, "CCSD(T) on a cluster": -2.47, "HSE06-D3(BJ)": -2.72, "rev-vdW-DF2": -2.55, "RPBE": -2.06, "ωB97M-V on a cluster": -2.4}], "agreement": {"margin": 0.03, "all methods but CCSD(T) on a cluster and RPBE and ωB97M-V on a cluster": {"on_each_member's_sign": {"agree": 4, "disagree": 0}, "on_each_pair's_order": {"agree": 6, "disagree": 0}}, "all methods": {"on_each_member's_sign": {"agree": 2, "disagree": 2}, "on_each_pair's_order": {"agree": 6, "disagree": 0}}, "HSE06-D3(BJ) against r²SCAN+rVV10": {"on_each_member's_sign": {"agree": 4, "disagree": 0}, "on_each_pair's_order": {"agree": 6, "disagree": 0}, "mean_difference": -0.0025, "mean_absolute_difference_as_percent_of_the_mean_size": 4.1, "mean_absolute_difference_in_changes_between_members_as_percent_of_their_mean_size": 3.9}, "rev-vdW-DF2 against r²SCAN+rVV10": {"on_each_member's_sign": {"agree": 4, "disagree": 0}, "on_each_pair's_order": {"agree": 6, "disagree": 0}, "mean_difference": 0.185, "mean_absolute_difference_as_percent_of_the_mean_size": 17.7, "mean_absolute_difference_in_changes_between_members_as_percent_of_their_mean_size": 1.7}, "ωB97M-V against r²SCAN+rVV10": {"on_each_member's_sign": {"agree": 2, "disagree": 0}, "on_each_pair's_order": {"agree": 1, "disagree": 0}, "mean_difference": 0.14, "mean_absolute_difference_as_percent_of_the_mean_size": 22.6, "mean_absolute_difference_in_changes_between_members_as_percent_of_their_mean_size": 14.7}, "RPBE against r²SCAN+rVV10": {"on_each_member's_sign": {"agree": 2, "disagree": 2}, "on_each_pair's_order": {"agree": 6, "disagree": 0}, "mean_difference": 1.01, "mean_absolute_difference_as_percent_of_the_mean_size": 96.9, "mean_absolute_difference_in_changes_between_members_as_percent_of_their_mean_size": 15.5}, "CCSD(T) on a cluster against r²SCAN+rVV10": {"on_each_member's_sign": {"agree": 3, "disagree": 0}, "on_each_pair's_order": {"agree": 3, "disagree": 0}, "mean_difference": 0.173, "mean_absolute_difference_as_percent_of_the_mean_size": 13.3, "mean_absolute_difference_in_changes_between_members_as_percent_of_their_mean_size": 8.2}, "ωB97M-V on a cluster against r²SCAN+rVV10": {"on_each_member's_sign": {"agree": 2, "disagree": 0}, "on_each_pair's_order": {"agree": 1, "disagree": 0}, "mean_difference": 0.33, "mean_absolute_difference_as_percent_of_the_mean_size": 22.4, "mean_absolute_difference_in_changes_between_members_as_percent_of_their_mean_size": 1.4}}}]}